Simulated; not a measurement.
{"series": "H₂O splitting across the bonds of amorphous TiSi₂O₆", "what_changes": "the bond", "about": "These values are gathered from the members' own records, and the series may have further members that aren't given here. A pair of members is compared in the methods that have both. The methods disagree on it if two put it in opposite orders, each by more than any stated margin, and it's otherwise too close to tell if one is within that margin. Signs are counted likewise. A percentage is null where the mean size is within the margin. Agreement between methods doesn't show that they're right.", "quantities": [{"quantity": "the lowest top over the free gas, in eV", "methods_and_checks": ["Plane-wave PAW DFT in VASP 6.6.1, at Γ, in periodic amorphous cells with no surface, which a learned potential quenched or annealed and DFT relaxed. The learned potential PET-MAD searched the bonds, and r²SCAN+rVV10 repeated a few. The other methods are single points at its structures. A molecule H–Y splits across a bond M–X, to give M–Y and X–H. It reacts, with no second one to help it, and energies have no zero-point term. A top is a path's highest saddle, and its barrier counts from the lowest minimum found before it, inside the film. A lowest value is among the few bonds that DFT repeated, and a typical one is a mean over about three near the potential's median. Energies over the free gas include the strain of making room in a cell of fixed volume, which a surface would spare, and which can outweigh the bonds' own energies in a dense film or for a large molecule. At a metal, Y usually ends among several cations, of which M is only one and needn't be the nearest, so a film's different bonds can give much the same products. In a silicate X may have no second Si, so that the reaction there cuts no bridge between two Si. These reactions missed our thin check against measurements: the lowest energies of reaction were about 1.1 eV (530%) too low, the measured ones lay between our lowest and typical ones, and one of three orders was wrong. In small molecules all four functionals put such tops about 0.2 eV (15%) under CCSD(T)'s, so their agreement doesn't bound the error. A typical value is also unsure by about 0.2 eV (11 to 27%), from the choice of bonds. In films with a metal, a harder search moved values by up to 0.4 eV (about half their size), and a large molecule's typical ones by far more."], "members": [{"member": "Si–O", "note": "M and X stay bonded.", "r²SCAN+rVV10": -0.18, "r²SCAN": 0.04, "rev-vdW-DF2": -0.13, "PBE0-D3(BJ)": -0.02}, {"member": "Ti–O", "r²SCAN+rVV10": -0.59, "r²SCAN": -0.37, "rev-vdW-DF2": -0.36, "PBE0-D3(BJ)": -0.48}], "agreement": {"margin": 0.1, "all methods": {"on_each_member's_sign": {"agree": 1, "disagree": 0, "too_close_to_tell": 1}, "on_each_pair's_order": {"agree": 1, "disagree": 0}}, "r²SCAN against r²SCAN+rVV10": {"on_each_member's_sign": {"agree": 1, "disagree": 0, "too_close_to_tell": 1}, "on_each_pair's_order": {"agree": 1, "disagree": 0}, "mean_difference": 0.22, "mean_absolute_difference_as_percent_of_the_mean_size": 57.1, "mean_absolute_difference_in_changes_between_members_as_percent_of_their_mean_size": 0.0}, "rev-vdW-DF2 against r²SCAN+rVV10": {"on_each_member's_sign": {"agree": 2, "disagree": 0}, "on_each_pair's_order": {"agree": 1, "disagree": 0}, "mean_difference": 0.14, "mean_absolute_difference_as_percent_of_the_mean_size": 36.4, "mean_absolute_difference_in_changes_between_members_as_percent_of_their_mean_size": 43.9}, "PBE0-D3(BJ) against r²SCAN+rVV10": {"on_each_member's_sign": {"agree": 1, "disagree": 0, "too_close_to_tell": 1}, "on_each_pair's_order": {"agree": 1, "disagree": 0}, "mean_difference": 0.135, "mean_absolute_difference_as_percent_of_the_mean_size": 35.1, "mean_absolute_difference_in_changes_between_members_as_percent_of_their_mean_size": 12.2}}}, {"quantity": "the barrier at the bond with the lowest top, in eV", "methods_and_checks": ["Plane-wave PAW DFT in VASP 6.6.1, at Γ, in periodic amorphous cells with no surface, which a learned potential quenched or annealed and DFT relaxed. The learned potential PET-MAD searched the bonds, and r²SCAN+rVV10 repeated a few. The other methods are single points at its structures. A molecule H–Y splits across a bond M–X, to give M–Y and X–H. It reacts, with no second one to help it, and energies have no zero-point term. A top is a path's highest saddle, and its barrier counts from the lowest minimum found before it, inside the film. A lowest value is among the few bonds that DFT repeated, and a typical one is a mean over about three near the potential's median. Energies over the free gas include the strain of making room in a cell of fixed volume, which a surface would spare, and which can outweigh the bonds' own energies in a dense film or for a large molecule. At a metal, Y usually ends among several cations, of which M is only one and needn't be the nearest, so a film's different bonds can give much the same products. In a silicate X may have no second Si, so that the reaction there cuts no bridge between two Si. These reactions missed our thin check against measurements: the lowest energies of reaction were about 1.1 eV (530%) too low, the measured ones lay between our lowest and typical ones, and one of three orders was wrong. In small molecules all four functionals put such tops about 0.2 eV (15%) under CCSD(T)'s, so their agreement doesn't bound the error. A typical value is also unsure by about 0.2 eV (11 to 27%), from the choice of bonds. In films with a metal, a harder search moved values by up to 0.4 eV (about half their size), and a large molecule's typical ones by far more."], "members": [{"member": "Si–O", "note": "M and X stay bonded.", "r²SCAN+rVV10": 0.96, "r²SCAN": 0.94, "rev-vdW-DF2": 0.8, "PBE0-D3(BJ)": 0.99}, {"member": "Ti–O", "r²SCAN+rVV10": 0.51, "r²SCAN": 0.51, "rev-vdW-DF2": 0.52, "PBE0-D3(BJ)": 0.52}], "agreement": {"margin": 0.1, "all methods": {"on_each_member's_sign": {"agree": 2, "disagree": 0}, "on_each_pair's_order": {"agree": 1, "disagree": 0}}, "r²SCAN against r²SCAN+rVV10": {"on_each_member's_sign": {"agree": 2, "disagree": 0}, "on_each_pair's_order": {"agree": 1, "disagree": 0}, "mean_difference": -0.01, "mean_absolute_difference_as_percent_of_the_mean_size": 1.4, "mean_absolute_difference_in_changes_between_members_as_percent_of_their_mean_size": 4.4}, "rev-vdW-DF2 against r²SCAN+rVV10": {"on_each_member's_sign": {"agree": 2, "disagree": 0}, "on_each_pair's_order": {"agree": 1, "disagree": 0}, "mean_difference": -0.075, "mean_absolute_difference_as_percent_of_the_mean_size": 11.6, "mean_absolute_difference_in_changes_between_members_as_percent_of_their_mean_size": 37.8}, "PBE0-D3(BJ) against r²SCAN+rVV10": {"on_each_member's_sign": {"agree": 2, "disagree": 0}, "on_each_pair's_order": {"agree": 1, "disagree": 0}, "mean_difference": 0.02, "mean_absolute_difference_as_percent_of_the_mean_size": 2.7, "mean_absolute_difference_in_changes_between_members_as_percent_of_their_mean_size": 4.4}}}, {"quantity": "the lowest energy of reaction, in eV", "methods_and_checks": ["Plane-wave PAW DFT in VASP 6.6.1, at Γ, in periodic amorphous cells with no surface, which a learned potential quenched or annealed and DFT relaxed. The learned potential PET-MAD searched the bonds, and r²SCAN+rVV10 repeated a few. The other methods are single points at its structures. A molecule H–Y splits across a bond M–X, to give M–Y and X–H. It reacts, with no second one to help it, and energies have no zero-point term. A top is a path's highest saddle, and its barrier counts from the lowest minimum found before it, inside the film. A lowest value is among the few bonds that DFT repeated, and a typical one is a mean over about three near the potential's median. Energies over the free gas include the strain of making room in a cell of fixed volume, which a surface would spare, and which can outweigh the bonds' own energies in a dense film or for a large molecule. At a metal, Y usually ends among several cations, of which M is only one and needn't be the nearest, so a film's different bonds can give much the same products. In a silicate X may have no second Si, so that the reaction there cuts no bridge between two Si. These reactions missed our thin check against measurements: the lowest energies of reaction were about 1.1 eV (530%) too low, the measured ones lay between our lowest and typical ones, and one of three orders was wrong. In small molecules all four functionals put such tops about 0.2 eV (15%) under CCSD(T)'s, so their agreement doesn't bound the error. A typical value is also unsure by about 0.2 eV (11 to 27%), from the choice of bonds. In films with a metal, a harder search moved values by up to 0.4 eV (about half their size), and a large molecule's typical ones by far more."], "members": [{"member": "Si–O", "r²SCAN+rVV10": -1.13, "r²SCAN": -0.94, "rev-vdW-DF2": -0.91, "PBE0-D3(BJ)": -1.14}, {"member": "Ti–O", "r²SCAN+rVV10": -1.66, "r²SCAN": -1.42, "rev-vdW-DF2": -1.34, "PBE0-D3(BJ)": -1.56}], "agreement": {"margin": 0.1, "all methods": {"on_each_member's_sign": {"agree": 2, "disagree": 0}, "on_each_pair's_order": {"agree": 1, "disagree": 0}}, "r²SCAN against r²SCAN+rVV10": {"on_each_member's_sign": {"agree": 2, "disagree": 0}, "on_each_pair's_order": {"agree": 1, "disagree": 0}, "mean_difference": 0.215, "mean_absolute_difference_as_percent_of_the_mean_size": 15.4, "mean_absolute_difference_in_changes_between_members_as_percent_of_their_mean_size": 9.4}, "rev-vdW-DF2 against r²SCAN+rVV10": {"on_each_member's_sign": {"agree": 2, "disagree": 0}, "on_each_pair's_order": {"agree": 1, "disagree": 0}, "mean_difference": 0.27, "mean_absolute_difference_as_percent_of_the_mean_size": 19.4, "mean_absolute_difference_in_changes_between_members_as_percent_of_their_mean_size": 18.9}, "PBE0-D3(BJ) against r²SCAN+rVV10": {"on_each_member's_sign": {"agree": 2, "disagree": 0}, "on_each_pair's_order": {"agree": 1, "disagree": 0}, "mean_difference": 0.045, "mean_absolute_difference_as_percent_of_the_mean_size": 3.9, "mean_absolute_difference_in_changes_between_members_as_percent_of_their_mean_size": 20.8}}}, {"quantity": "a typical top over the free gas, in eV", "methods_and_checks": ["Plane-wave PAW DFT in VASP 6.6.1, at Γ, in periodic amorphous cells with no surface, which a learned potential quenched or annealed and DFT relaxed. The learned potential PET-MAD searched the bonds, and r²SCAN+rVV10 repeated a few. The other methods are single points at its structures. A molecule H–Y splits across a bond M–X, to give M–Y and X–H. It reacts, with no second one to help it, and energies have no zero-point term. A top is a path's highest saddle, and its barrier counts from the lowest minimum found before it, inside the film. A lowest value is among the few bonds that DFT repeated, and a typical one is a mean over about three near the potential's median. Energies over the free gas include the strain of making room in a cell of fixed volume, which a surface would spare, and which can outweigh the bonds' own energies in a dense film or for a large molecule. At a metal, Y usually ends among several cations, of which M is only one and needn't be the nearest, so a film's different bonds can give much the same products. In a silicate X may have no second Si, so that the reaction there cuts no bridge between two Si. These reactions missed our thin check against measurements: the lowest energies of reaction were about 1.1 eV (530%) too low, the measured ones lay between our lowest and typical ones, and one of three orders was wrong. In small molecules all four functionals put such tops about 0.2 eV (15%) under CCSD(T)'s, so their agreement doesn't bound the error. A typical value is also unsure by about 0.2 eV (11 to 27%), from the choice of bonds. In films with a metal, a harder search moved values by up to 0.4 eV (about half their size), and a large molecule's typical ones by far more."], "members": [{"member": "Si–O", "note": "It's over 3 bonds. M and X stay bonded at 2 of them. A doubt at one of them: The path's own end is only 0.19 eV under its top, so the way on to the products' lowest form may pass higher.", "r²SCAN+rVV10": 1.06, "r²SCAN": 1.28, "rev-vdW-DF2": 1.08, "PBE0-D3(BJ)": 1.2}, {"member": "Ti–O", "note": "It's over 3 bonds. M and X stay bonded at 3 of them. A doubt at one of them: The path's own end is only 0.10 eV under its top, so the way on to the products' lowest form may pass higher.", "r²SCAN+rVV10": 0.37, "r²SCAN": 0.57, "rev-vdW-DF2": 0.49, "PBE0-D3(BJ)": 0.51}], "agreement": {"margin": 0.1, "all methods": {"on_each_member's_sign": {"agree": 2, "disagree": 0}, "on_each_pair's_order": {"agree": 1, "disagree": 0}}, "r²SCAN against r²SCAN+rVV10": {"on_each_member's_sign": {"agree": 2, "disagree": 0}, "on_each_pair's_order": {"agree": 1, "disagree": 0}, "mean_difference": 0.21, "mean_absolute_difference_as_percent_of_the_mean_size": 29.4, "mean_absolute_difference_in_changes_between_members_as_percent_of_their_mean_size": 2.9}, "rev-vdW-DF2 against r²SCAN+rVV10": {"on_each_member's_sign": {"agree": 2, "disagree": 0}, "on_each_pair's_order": {"agree": 1, "disagree": 0}, "mean_difference": 0.07, "mean_absolute_difference_as_percent_of_the_mean_size": 9.8, "mean_absolute_difference_in_changes_between_members_as_percent_of_their_mean_size": 14.5}, "PBE0-D3(BJ) against r²SCAN+rVV10": {"on_each_member's_sign": {"agree": 2, "disagree": 0}, "on_each_pair's_order": {"agree": 1, "disagree": 0}, "mean_difference": 0.14, "mean_absolute_difference_as_percent_of_the_mean_size": 19.6, "mean_absolute_difference_in_changes_between_members_as_percent_of_their_mean_size": 0.0}}}, {"quantity": "a typical energy of reaction, in eV", "methods_and_checks": ["Plane-wave PAW DFT in VASP 6.6.1, at Γ, in periodic amorphous cells with no surface, which a learned potential quenched or annealed and DFT relaxed. The learned potential PET-MAD searched the bonds, and r²SCAN+rVV10 repeated a few. The other methods are single points at its structures. A molecule H–Y splits across a bond M–X, to give M–Y and X–H. It reacts, with no second one to help it, and energies have no zero-point term. A top is a path's highest saddle, and its barrier counts from the lowest minimum found before it, inside the film. A lowest value is among the few bonds that DFT repeated, and a typical one is a mean over about three near the potential's median. Energies over the free gas include the strain of making room in a cell of fixed volume, which a surface would spare, and which can outweigh the bonds' own energies in a dense film or for a large molecule. At a metal, Y usually ends among several cations, of which M is only one and needn't be the nearest, so a film's different bonds can give much the same products. In a silicate X may have no second Si, so that the reaction there cuts no bridge between two Si. These reactions missed our thin check against measurements: the lowest energies of reaction were about 1.1 eV (530%) too low, the measured ones lay between our lowest and typical ones, and one of three orders was wrong. In small molecules all four functionals put such tops about 0.2 eV (15%) under CCSD(T)'s, so their agreement doesn't bound the error. A typical value is also unsure by about 0.2 eV (11 to 27%), from the choice of bonds. In films with a metal, a harder search moved values by up to 0.4 eV (about half their size), and a large molecule's typical ones by far more."], "members": [{"member": "Si–O", "note": "It's over 3 bonds. M and X stay bonded at 2 of them.", "r²SCAN+rVV10": 0.07, "r²SCAN": 0.28, "rev-vdW-DF2": 0.12, "PBE0-D3(BJ)": 0.21}, {"member": "Ti–O", "note": "It's over 3 bonds. M and X stay bonded at 3 of them.", "r²SCAN+rVV10": -0.04, "r²SCAN": 0.17, "rev-vdW-DF2": 0.11, "PBE0-D3(BJ)": 0.13}], "agreement": {"margin": 0.1, "all methods": {"on_each_member's_sign": {"agree": 0, "disagree": 0, "too_close_to_tell": 2}, "on_each_pair's_order": {"agree": 0, "disagree": 0, "too_close_to_tell": 1}}, "r²SCAN against r²SCAN+rVV10": {"on_each_member's_sign": {"agree": 0, "disagree": 0, "too_close_to_tell": 2}, "on_each_pair's_order": {"agree": 1, "disagree": 0}, "mean_difference": 0.21, "mean_absolute_difference_as_percent_of_the_mean_size": null, "mean_absolute_difference_in_changes_between_members_as_percent_of_their_mean_size": 0.0}, "rev-vdW-DF2 against r²SCAN+rVV10": {"on_each_member's_sign": {"agree": 0, "disagree": 0, "too_close_to_tell": 2}, "on_each_pair's_order": {"agree": 0, "disagree": 0, "too_close_to_tell": 1}, "mean_difference": 0.1, "mean_absolute_difference_as_percent_of_the_mean_size": null, "mean_absolute_difference_in_changes_between_members_as_percent_of_their_mean_size": 90.9}, "PBE0-D3(BJ) against r²SCAN+rVV10": {"on_each_member's_sign": {"agree": 0, "disagree": 0, "too_close_to_tell": 2}, "on_each_pair's_order": {"agree": 0, "disagree": 0, "too_close_to_tell": 1}, "mean_difference": 0.155, "mean_absolute_difference_as_percent_of_the_mean_size": null, "mean_absolute_difference_in_changes_between_members_as_percent_of_their_mean_size": 27.3}}}]}